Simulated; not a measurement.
{"formula": "U3Ni3Sn4", "space_group": "I-43d", "property": "plasma frequency and Fermi velocity", "method": {"name": "r²SCAN", "program": "The DFT code and BoltzTraP2 26.3.1", "known_error": "In our tests on 28 metals, its plasma frequencies missed the measured ones by 13% in the median and were mostly too high, most of all in the magnets Fe and FeSn, at 1.7 and 2.6 times the measured."}, "notes": ["BoltzTraP2 interpolated the bands from 1098 irreducible k-points. The sums over the Fermi surface are at 300 K, without spin–orbit coupling, averaged over magnetic domains. The plasma frequency is Drude's, unscreened. All electrons are taken to have one mean free path λ, which isn't calculated. Correlations that make electrons heavier are left out.", "In reality an actinide's 5f bands are much changed by spin–orbit coupling and by correlation, which are left out, so these figures are only a rough guide wherever those bands reach the Fermi level.", "These are the figures of the magnetic order that is given, and can change much with that order.", "The remaining notes are on the crystal's structure and ground state.", "A partly filled 5f shell has several states in r²SCAN, and a calculation can end in one that is up to 0.1 eV per atom above the lowest, with another gap and another ranking of the magnetic orders. In our tests, r²SCAN's volumes for metals with moments on uranium ran from 4% too small to 7% too large.", "DFT can miss strong correlation in the 5f bands of uranium, so the real states at the Fermi level may be quite different.", "r²SCAN can give a metal moments that are too large, or that the real one lacks, and can choose the wrong order."], "caution": "The crystal's structure or ground state is in some doubt; see the notes after the results.", "structure": {"cell": {"a": 9.439}, "sites": [["U", "12a", 0.375, 0, 0.25], ["Ni", "12b", 0.875, 0, 0.25], ["Sn", "16c", 0.08, 0.08, 0.08]], "relaxed_in": "r²SCAN", "starting_structure": "a measured one from the Crystallography Open Database"}, "values": {"plasma_frequency_eV": 1.25, "rms_fermi_velocity_1e5_m_per_s": 1.15, "resistivity_times_mean_free_path_1e-16_ohm_m2": 39.2}, "ground_state": {"method": "r²SCAN", "program": "dft", "energy_above_hull_meV_per_atom": 0, "magnetic_order": "antiferromagnetic"}, "notes_on_the_results": {"notes": ["On their own k-mesh, these sums have 0.94 states per eV and atom at the Fermi level.", "The remaining notes are on the crystal's structure and ground state.", "The ground state's moments on uranium are the spins alone, without the orbital moments that spin–orbit coupling brings. The real moments on uranium, and their order, may be quite different, and in many such metals they vanish.", "In its magnetic order, a distortion strains the crystal by up to 0.4% and shifts atoms by up to 0.01 Å, which is averaged out in the structure that is given."]}, "run_times": {"this_property": ["r²SCAN single point with band energies, 11 runs (20 atoms, 6×6×6 k-mesh, spin-polarised): from 2.7 min (bands at 59 k-points) to 8.8 min (bands at 320 k-points) on 16 vCPUs (AMD EPYC), summing to 62 min.", "BoltzTraP2, band interpolation and Boltzmann transport, 4 runs (20 atoms, 26 bands): from 6 s (59 irreducible k-points) to 11 s (1,098 irreducible k-points) on 4 vCPUs (AMD EPYC), summing to 33 s.", "Together these used 17 vCPU-hours."]}}